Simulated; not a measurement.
{"subject": "3C-SiC with B on 6.25% of the C sites (3.0×10²¹ cm⁻³)", "series": ["Dopants on 6.25% of the C sites of 3C-SiC (3.0×10²¹ cm⁻³)", "B on C in 3C-SiC"], "host": {"name": "3C-SiC", "space_group": "F-43m", "conventional_vectors_ang": {"a": [4.357, 0.0, 0.0], "b": [0.0, 0.0, 4.357], "c": [0.0, -4.357, 0.0]}, "about": "Its lattice was relaxed beforehand in our DFT code, with r²SCAN.", "conduction_edge_at": "X", "valence_edge_at": "Γ"}, "cell": {"about": "One neutral dopant in a periodic cell with the undoped lattice, so the dopants form an ordered array, all of them substitutional, with no pairs, clusters or compensating defects. It doesn't show whether so much can be dissolved, or how much of it would be active in a real sample. In particular, one neutral dopant can't form a negative DX centre by taking another's electron.", "formula": "Si16C15B", "nearest_dopants_apart_ang": 7.5, "vectors_ang": [[-4.357, 4.357, 4.357], [4.357, -4.357, 4.357], [4.357, 4.357, -4.357]]}, "structure": {"method": "r²SCAN in VASP 6.6.1 (our patched build), on a k-mesh of 4×4×4, shifted off Γ, with our own optimiser. PBEsol first relaxed 6 starts with no symmetry in a cell of 64 atoms: the dopant on its site, with its neighbours moved out or in, with a bond broken in either of two ways, and shaken. r²SCAN then relaxed the lowest few there, each with the symmetry that it nearly had, and the best once more with no symmetry and a bond stretched. The lowest, and up to three others that might be lower at this concentration, were then relaxed in this cell. A form with less symmetry is taken only if it's lower by about 0.03 eV. In r²SCAN, a dopant whose valence differs from the replaced atom's began with a moment, and unless one is given lost it, or was lower without it. A hybrid's own relaxation, which wasn't run, might trap a carrier that this leaves free.", "site": "C site, beside 4 Si", "point_group": "-43m", "keeps_the_site's_symmetry": true, "dopant's_move_ang": 0.0, "bonds_ang": ["Si 1.933", "Si 1.933", "Si 1.933", "Si 1.933"], "the_replaced_atom's_bonds_ang": ["Si 1.887", "Si 1.887", "Si 1.887", "Si 1.887"], "atoms_near_the_dopant_ang": ["B 0.000 0.000 0.000", "Si -1.116 1.116 1.116", "Si -1.116 -1.116 -1.116", "Si 1.116 1.116 -1.116", "Si 1.116 -1.116 1.116", "C -0.001 -2.195 2.195", "C -0.001 2.195 -2.195", "C -2.195 -0.001 2.195", "C 2.195 2.195 0.001", "C 2.195 0.001 2.195", "C -2.195 2.195 -0.001", "C 0.001 2.195 2.195", "C 0.001 -2.195 -2.195", "C 2.195 -0.001 -2.195", "C 2.195 -2.195 -0.001", "C -2.195 0.001 -2.195", "C -2.195 -2.195 0.001", "Si -1.082 -1.082 3.265", "Si 3.265 1.082 1.082", "Si -1.082 3.265 -1.082", "Si 1.082 -3.265 -1.082", "Si 1.082 3.265 1.082", "Si 1.082 1.082 3.265", "Si 1.082 -1.082 -3.265", "Si -1.082 -3.265 1.082", "Si 3.265 -1.082 -1.082", "Si -1.082 1.082 -3.265", "Si -3.265 1.082 -1.082", "Si -3.265 -1.082 1.082"]}, "lattice_strain": {"method": "r²SCAN in VASP 6.6.1 (our patched build): the doped cell's stress, less the undoped cell's and corrected for the plane waves' cutoff and the forces left on its atoms, over the host's stiffness. This is the strain that would free the cell, to first order, averaged over the dopant's orientations. It includes the free carriers' own effect. The bands below are at the undoped lattice, and the gap's further change is the undoped host's under this strain, in r²SCAN.", "known_error": "Against measured lattices, for 17 dopants in Si, Ge, diamond, GaAs, GaSb and two oxides, the median error in the strain over the dopants' density was 0.25 Å³, or 9%, with every sign right, which passed our check. In those oxides, Nb's in SrTiO₃ was 1% too large, and Sn's in In₂O₃ 37% too small. It has no layered host.", "mean_linear_strain_percent": 0.482, "linear_strain_over_the_dopants'_density_ang3": 1.59, "gap's_further_change_eV": 0.009}, "bands": {"method": "Each method is a self-consistent run in VASP 6.6.1 (our patched build) on the structure above, with a Gaussian smearing of 0.08 eV and no spin–orbit coupling. Our own script unfolds its orbitals by projecting them on the host's Bloch states. A doped cell's band edge is where most of the weight of the host's edge state has gone, so the dopant's own states may lie in the gap beyond it. Where the dopant splits degenerate states, an edge or valley is the mean of those that fold onto one k-point of the cell. Changes are from the same cell with no dopant, and an edge's own shift is against the mean potential at the cores of the host's atoms beyond the dopant's neighbours. A share on an atom is that of the weight within all the atoms' spheres. Carriers count as free where over half of their orbital (or 35%, if that gives a whole number of them) lies on the host's few states nearest the edge, or nearly all on its nearest dozen, and the edge itself holds some. Two filled orbitals that share one such state evenly count as one. The plane waves reach 430 eV, with the PAW files B_GW, C_GW and Si_GW. The undoped host's Fermi surface for that many carriers comes from fine k-meshes of its primitive cell, in the same method, at 0 K, and gives the rigid bands' values. The unfolded band's shift and slope at 4 pairs of k-points then give the values with the dopant, and those with the same carriers in a uniform background in its place. Those points lie away from the array's Bragg planes, on HSE06's surface for the nearest of 0.5, 1, 2 or 3 carriers in the cell. An ordered array also slows an orbital just by mixing in the host's states that it folds nearby, as a random alloy wouldn't. So the slope is divided by that which the same mixture of up to 14 of the nearest would have in the rigid bands. The Fermi level and the edges keep the array's repulsion between those states, except among nearly level ones, whose mean is taken. The optical mass is ne²/ε₀ωp², with ωp unscreened, so a measured plasma edge lies lower by about √ε∞. It has no enhancement by phonons. None of these functionals has the carriers' dynamical screening, which narrows a real doped crystal's gap, and only the hybrid has part of their exchange. The array folds host states near the valence edge onto each other, and the dopant's self-consistent potential mixes them. The scattering potential is the root-mean-square matrix element between those that first become nearly level, about 0.17 eV from the edge and 1.02 Å⁻¹ apart, times the cell's volume. Where a second band is nearly level at the same wavevector, the mean includes the element with it too, which may be zero by symmetry. In the Born approximation the rate of scattering between them goes as its square. It isn't a mobility, and says nothing of scattering between other states. It's left out where the dopant mixes them strongly with further levels. Levels are from the doped cell's valence edge, and their ranges are over the k-points that were run. The dopant's own are the states with over a quarter of their weight on it, within the energies that were looked at.", "known_error": "The masses missed our check against measured plasma energies: for 10 pairs of host and dopant, HSE06's median error was 32%, and the meta-GGAs' 19 to 34%. In HSE06, Mo in In₂O₃ got no mass, and counts as a miss. P in Ge was within 1%, Sn in In₂O₃ about 10% too light, C in GaAs 45% too heavy, and Nb in SrTiO₃ 65% too light. Two labs' masses for Al in ZnO themselves differ by a factor of 1.8. The rise of the absorption edge, or of the Fermi level over the valence edge, missed our check: for 10 donors in oxides and GaN, HSE06's was always above the measured one, by a median of 0.24 eV, or 82%, and the meta-GGAs' by 0.23 to 0.29 eV. It had the right order in 39 of the 41 pairs of one lab's samples that differ by over 0.05 eV. The gap's narrowing by carriers missed our check: for Si in β-Ga₂O₃ and Zn in GaAs, HSE06 gave only about 12% of that inferred from measurements, and the meta-GGAs about 5%. In our tests on F in ZnO and Al in Si, a cutoff of 620 eV with finer grids moved the meta-GGAs' change of gap, Fermi level and mass by at most 1%. For Al in 54 atoms of Si, a finer k-mesh moved HSE06's by 3%, 1% and under 1%. The array's shape matters. For 147 dopants in two shapes of cell, scaled to one concentration, r²SCAN's change of gap differed by a median of 0.012 eV (28% of it), and for one in ten by over 0.04 eV, or more than its own size. Between two shapes of cell, for 120 donors and acceptors in r²SCAN, the dopant's effect on the Fermi level differed by a median of 0.006 eV (2% of its depth), and for one in ten by over 0.04 eV (9%). Its effect on the mass differed by under 4% of the mass for nine in ten.", "HSE06, a screened hybrid": {"k_mesh": "3×3×3, through Γ", "spin": "It was started with a moment, and lost it.", "outcome": "Each dopant gives 1 free hole to the host's valence band, or 3.0×10²¹ cm⁻³.", "undoped_gap_eV": 2.223, "gap_change_eV": -0.437, "conduction_edge": {"shift_eV": 0.146, "weight_kept_percent": 99, "on_the_dopant_percent": 2.1, "split_between": [{"shift_eV": 0.122, "weight_percent": 67}, {"shift_eV": 0.193, "weight_percent": 32}]}, "valence_edge": {"shift_eV": 0.582, "weight_kept_percent": 73, "on_the_dopant_percent": 17.0, "split_between": [{"shift_eV": -0.636, "weight_percent": 26}, {"shift_eV": 0.589, "weight_percent": 73}]}, "free_holes": {"with_the_dopant": {"fermi_level_below_the_valence_edge_eV": 0.212, "fermi_level_below_the_conduction_edge_eV": 1.999, "optical_mass_in_electron_masses": 0.677, "unscreened_plasma_energy_eV": 2.48}, "undoped_in_a_uniform_background": {"gap_change_eV": -0.011, "fermi_level_below_the_valence_edge_eV": 0.294, "optical_mass_in_electron_masses": 0.686, "unscreened_plasma_energy_eV": 2.46}, "undoped_with_rigid_bands": {"fermi_level_below_the_valence_edge_eV": 0.271, "optical_mass_in_electron_masses": 0.701, "unscreened_plasma_energy_eV": 2.44, "states_at_the_fermi_level_per_eV_cm3": 1.5e+22}}, "band_at_the_fermi_surface": {"slope_over_the_undoped_band's": 1.04, "at_each_pair_of_k_points": [1.09, 1.06, 1.03, 1.0], "with_only_the_seven_nearest_put_down_to_the_array": 1.0, "with_the_array's_own_slowing": 0.88, "weight_kept_percent": 56, "on_the_dopant_percent": 18.0, "mostly_in_its_shell": "p", "on_the_replaced_atom_when_undoped_percent": 4.5}, "scattering_potential_for_holes_eV_ang3": 120.0, "dopant's_own_levels": [{"shell": "p", "lies": "in the valence band", "mean_eV": -0.9, "range_eV": [-1.04, -0.77], "filled_percent": 100, "on_the_dopant_percent": 27}], "energies_looked_at_eV": [-1.2, 5.3], "notes": ["The dopant's effect on the Fermi level's depth is uncertain. Against the uniform background it's -0.08 eV by the sampled k-points, but -0.04 eV by the two cells' own k-meshes, of a depth of 0.21 eV.", "The mass with the dopant is rough, and may change much with the cell, since the band keeps only 56% of its weight at the sampled k-points."]}, "r²SCAN, a meta-GGA": {"k_mesh": "6×6×6, shifted off Γ", "spin": "It was started with a moment, and lost it.", "outcome": "Each dopant gives 1 free hole to the host's valence band, or 3.0×10²¹ cm⁻³.", "undoped_gap_eV": 1.72, "gap_change_eV": -0.314, "conduction_edge": {"shift_eV": 0.14, "weight_kept_percent": 99, "on_the_dopant_percent": 2.0, "split_between": [{"shift_eV": 0.119, "weight_percent": 67}, {"shift_eV": 0.183, "weight_percent": 33}]}, "valence_edge": {"shift_eV": 0.455, "weight_kept_percent": 75, "on_the_dopant_percent": 17.0, "split_between": [{"shift_eV": -0.629, "weight_percent": 24}, {"shift_eV": 0.455, "weight_percent": 75}]}, "free_holes": {"with_the_dopant": {"fermi_level_below_the_valence_edge_eV": 0.195, "fermi_level_below_the_conduction_edge_eV": 1.601, "optical_mass_in_electron_masses": 0.723, "unscreened_plasma_energy_eV": 2.4}, "undoped_in_a_uniform_background": {"gap_change_eV": 0.077, "fermi_level_below_the_valence_edge_eV": 0.261, "optical_mass_in_electron_masses": 0.735, "unscreened_plasma_energy_eV": 2.38}, "undoped_with_rigid_bands": {"fermi_level_below_the_valence_edge_eV": 0.263, "optical_mass_in_electron_masses": 0.728, "unscreened_plasma_energy_eV": 2.39, "states_at_the_fermi_level_per_eV_cm3": 1.6e+22}, "rigid_bands'_change_with_spin_orbit_coupling": {"fermi_level's_depth_eV": 0.005, "optical_mass_percent": 0}}, "band_at_the_fermi_surface": {"slope_over_the_undoped_band's": 1.01, "at_each_pair_of_k_points": [1.06, 1.04, 1.0, 0.97], "with_only_the_seven_nearest_put_down_to_the_array": 0.98, "with_the_array's_own_slowing": 0.86, "weight_kept_percent": 57, "on_the_dopant_percent": 18.0, "mostly_in_its_shell": "p", "on_the_replaced_atom_when_undoped_percent": 4.5}, "scattering_potential_for_holes_eV_ang3": 100.0, "notes": ["The dopant's effect on the Fermi level's depth is uncertain, as another method's note shows.", "The mass with the dopant is rough, and may change much with the cell, since the band keeps only 57% of its weight at the sampled k-points."]}, "TASK, a meta-GGA made for band gaps": {"k_mesh": "6×6×6, shifted off Γ", "spin": "It was started with a moment, and lost it.", "outcome": "Each dopant gives 1 free hole to the host's valence band, or 3.0×10²¹ cm⁻³.", "undoped_gap_eV": 1.99, "gap_change_eV": -0.357, "conduction_edge": {"shift_eV": 0.138, "weight_kept_percent": 99, "on_the_dopant_percent": 2.0, "split_between": [{"shift_eV": 0.116, "weight_percent": 67}, {"shift_eV": 0.181, "weight_percent": 33}]}, "valence_edge": {"shift_eV": 0.494, "weight_kept_percent": 74, "on_the_dopant_percent": 17.0, "split_between": [{"shift_eV": -0.659, "weight_percent": 24}, {"shift_eV": 0.495, "weight_percent": 74}]}, "free_holes": {"with_the_dopant": {"fermi_level_below_the_valence_edge_eV": 0.2, "fermi_level_below_the_conduction_edge_eV": 1.833, "optical_mass_in_electron_masses": 0.685, "unscreened_plasma_energy_eV": 2.47}, "undoped_in_a_uniform_background": {"gap_change_eV": 0.082, "fermi_level_below_the_valence_edge_eV": 0.273, "optical_mass_in_electron_masses": 0.698, "unscreened_plasma_energy_eV": 2.44}, "undoped_with_rigid_bands": {"fermi_level_below_the_valence_edge_eV": 0.274, "optical_mass_in_electron_masses": 0.692, "unscreened_plasma_energy_eV": 2.45, "states_at_the_fermi_level_per_eV_cm3": 1.5e+22}}, "band_at_the_fermi_surface": {"slope_over_the_undoped_band's": 1.01, "at_each_pair_of_k_points": [1.06, 1.04, 1.0, 0.97], "with_only_the_seven_nearest_put_down_to_the_array": 0.98, "with_the_array's_own_slowing": 0.86, "weight_kept_percent": 57, "on_the_dopant_percent": 18.0, "mostly_in_its_shell": "p", "on_the_replaced_atom_when_undoped_percent": 4.5}, "scattering_potential_for_holes_eV_ang3": 110.0, "notes": ["The dopant's effect on the Fermi level's depth is uncertain, as another method's note shows.", "The mass with the dopant is rough, and may change much with the cell, since the band keeps only 57% of its weight at the sampled k-points."]}, "LAK, a meta-GGA made for gaps and bonding": {"k_mesh": "6×6×6, shifted off Γ", "spin": "It was started with a moment, and lost it.", "outcome": "Each dopant gives 1 free hole to the host's valence band, or 3.0×10²¹ cm⁻³.", "undoped_gap_eV": 2.134, "gap_change_eV": -0.346, "conduction_edge": {"shift_eV": 0.129, "weight_kept_percent": 99, "on_the_dopant_percent": 1.8, "split_between": [{"shift_eV": 0.111, "weight_percent": 67}, {"shift_eV": 0.167, "weight_percent": 33}]}, "valence_edge": {"shift_eV": 0.475, "weight_kept_percent": 74, "on_the_dopant_percent": 17.0, "split_between": [{"shift_eV": -0.631, "weight_percent": 24}, {"shift_eV": 0.475, "weight_percent": 74}]}, "free_holes": {"with_the_dopant": {"fermi_level_below_the_valence_edge_eV": 0.195, "fermi_level_below_the_conduction_edge_eV": 1.982, "optical_mass_in_electron_masses": 0.727, "unscreened_plasma_energy_eV": 2.4}, "undoped_in_a_uniform_background": {"gap_change_eV": 0.082, "fermi_level_below_the_valence_edge_eV": 0.265, "optical_mass_in_electron_masses": 0.737, "unscreened_plasma_energy_eV": 2.38}, "undoped_with_rigid_bands": {"fermi_level_below_the_valence_edge_eV": 0.267, "optical_mass_in_electron_masses": 0.73, "unscreened_plasma_energy_eV": 2.39, "states_at_the_fermi_level_per_eV_cm3": 1.6e+22}}, "band_at_the_fermi_surface": {"slope_over_the_undoped_band's": 1.01, "at_each_pair_of_k_points": [1.05, 1.03, 1.0, 0.97], "with_only_the_seven_nearest_put_down_to_the_array": 0.97, "with_the_array's_own_slowing": 0.85, "weight_kept_percent": 57, "on_the_dopant_percent": 18.0, "mostly_in_its_shell": "p", "on_the_replaced_atom_when_undoped_percent": 4.5}, "scattering_potential_for_holes_eV_ang3": 100.0, "notes": ["The dopant's effect on the Fermi level's depth is uncertain, as another method's note shows.", "The mass with the dopant is rough, and may change much with the cell, since the band keeps only 57% of its weight at the sampled k-points."]}, "agreement": "The methods agree on the number of free carriers. At the undoped lattice the gap narrows in HSE06, r²SCAN, TASK and LAK. Against the rigid bands', the optical mass changes by no more than 8% in HSE06, r²SCAN, TASK and LAK."}, "run_times": ["PBEsol relaxation of a doped cell in VASP, 6 runs (64 atoms): 185 to 318 s each on 8 vCPUs (Intel Xeon).", "r²SCAN relaxation of a doped cell in VASP (64 atoms): 502 s on 16 vCPUs (AMD EPYC).", "r²SCAN relaxation of a doped cell in VASP (64 atoms): 1,609 s on 32 vCPUs (AMD EPYC).", "r²SCAN relaxation of a doped cell in VASP, 2 runs (32 atoms): 145 to 219 s each on 8 vCPUs (AMD EPYC, Intel Xeon).", "r²SCAN bands of the doped cell in VASP (32 atoms): 212 s on 8 vCPUs (Intel Xeon).", "r²SCAN stress of the doped cell in VASP (32 atoms): 503 s on 8 vCPUs (Intel Xeon).", "r²SCAN stress of the undoped cell in VASP (32 atoms): 257 s on 8 vCPUs (AMD EPYC).", "r²SCAN bands of the doped cell in VASP (32 atoms): 256 s on 16 vCPUs (AMD EPYC).", "r²SCAN bands of the undoped cell in VASP (32 atoms): 276 s on 8 vCPUs (AMD EPYC).", "r²SCAN bands of the undoped cell with carriers in a uniform background in VASP (32 atoms): 284 s on 8 vCPUs (AMD EPYC).", "TASK bands of the doped cell in VASP (32 atoms): 231 s on 16 vCPUs (AMD EPYC).", "TASK bands of the undoped cell in VASP (32 atoms): 304 s on 8 vCPUs (AMD EPYC).", "TASK bands of the undoped cell with carriers in a uniform background in VASP (32 atoms): 198 s on 8 vCPUs (AMD EPYC).", "LAK bands of the doped cell in VASP (32 atoms): 273 s on 16 vCPUs (AMD EPYC).", "LAK bands of the undoped cell in VASP (32 atoms): 337 s on 8 vCPUs (AMD EPYC).", "LAK bands of the undoped cell with carriers in a uniform background in VASP (32 atoms): 338 s on 8 vCPUs (AMD EPYC).", "HSE06 bands of the doped cell in VASP (32 atoms): 1,483 s on 32 vCPUs (AMD EPYC).", "HSE06 bands of the undoped cell in VASP (32 atoms): 703 s on 32 vCPUs (AMD EPYC).", "HSE06 bands of the undoped cell with carriers in a uniform background in VASP (32 atoms): 733 s on 32 vCPUs (AMD EPYC)."]}